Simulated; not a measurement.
{"formula": "Cr2GeC", "space_group": "P6_3/mmc", "property": "orbital make-up of the electronic states", "method": {"name": "r²SCAN, with Löwdin's projections of the states", "program": "our DFT code", "known_error": "In our tests on 61 crystals, our DFT code and VASP agreed within 0.05 eV on a centre and 1 point on a share nine times in ten, but another choice of orbitals often changes a share by 10 to 60% of itself, and typically moves a centre by 0.1 eV, or by 0.3 for an early metal's d and 0.7 for a metal's p."}, "notes": ["Our DFT code projects the states on free atoms' orbitals, made orthogonal by Löwdin's method, and our own script averages over energy, so counts and shares are approximate.", "A shell's centre is the mean energy of the middle 80% of its filled states, over all its element's atoms, and its marks are the means around their 10% and 90% points. Its count includes its share of the bonds, so a formally empty shell has one too.", "Energies are from the Fermi level, and states are counted down to −17 eV. A shell may have gaps between its marks, so its centre is a mean and needn't be a level. Weight in a distant band can pull a mark far out, and the centre too.", "Densities of states are of both spins, and are converged to about 5%, except beside narrow peaks and in dips. Those at the Fermi level are averaged over about 0.1 eV, so beside a steep edge they take in its tail.", "The rest of the states lies in shells that aren't named, such as most elements' outer s, or in no orbital, as between the atoms. Most metals' empty p shells aren't projected on, so their neighbours' counts and shares take in part of that weight.", "The remaining notes are on the crystal's structure and ground state.", "r²SCAN can give a metal moments that are too large, or that the real one lacks, and can choose the wrong order."], "structure": {"cell": {"a": 3.024, "c": 12.037}, "sites": [["Cr", "4f", "1/3", "2/3", 0.5851], ["Ge", "2c", "1/3", "2/3", 0.25], ["C", "2a", 0, 0, 0]], "relaxed_in": "r²SCAN", "starting_structure": "a calculated one from the Materials Project"}, "values": {"filled_shells": {"Cr 3d": {"electrons_per_atom": 5.0, "centre_eV": -2.75, "lower_mark_eV": -6.5, "upper_mark_eV": -0.6}, "Ge 4s": {"electrons_per_atom": 1.4, "centre_eV": -8.96, "lower_mark_eV": -11.5, "upper_mark_eV": -4.4}, "Ge 4p": {"electrons_per_atom": 2.8, "centre_eV": -3.69, "lower_mark_eV": null, "upper_mark_eV": -1.1}, "C 2p": {"electrons_per_atom": 3.3, "centre_eV": -4.61, "lower_mark_eV": -6.2, "upper_mark_eV": -2.1}}, "states_at_the_fermi_level_per_eV_per_atom": 0.71, "mean_states_per_eV_per_atom_in_ranges_from_the_fermi_level": {"−1.5 to 0 eV": 0.61, "−0.3 to 0 eV": 0.59, "0 to 0.3 eV": 0.77, "0 to 1.5 eV": 0.54}, "shares_at_the_fermi_level_percent": {"Cr 3d": 78, "Ge 4p": 15, "C 2p": 4, "Ge 4s": 1, "the rest": 2}, "states_at_the_fermi_level_per_eV_per_atom_of_its_element": {"Cr 3d": 1.1, "Ge 4s": 0.039, "Ge 4p": 0.43, "C 2p": 0.1}}, "ground_state": {"method": "r²SCAN", "program": "our DFT code", "energy_above_hull_meV_per_atom": 0, "magnetic_order": "antiferromagnetic"}, "notes_on_the_results": {"notes": ["Part of Ge 4p lies far down, among the s bands, which pull its lower mark down to −8.4 eV, so that isn't given as a value.", "Within 1.5 eV of the Fermi level the density of states, per eV and atom and averaged over about 0.1 eV, is highest (0.94) at −1.15 eV. Within 1.5 eV of the Fermi level it is lowest (0.24) at +0.80 eV."]}, "run_times": {"this_property": ["Our DFT code, r²SCAN single point with density of states (8 atoms, 507 k-points, 3,750-point k-mesh for the density of states, spin-polarised): 19 s on 16 vCPUs (AMD EPYC)."]}}